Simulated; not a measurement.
{"subject": "A step of wet etching: the Si–H bond of Si(SiH₃)₂(OH)–H, attacked in water by water, helped by H₃PO₄, with 3 further water molecules", "context": "The cluster is a free molecule that stands for one site of silicon, with no lattice to hold it. The etchant is met in hot phosphoric acid. Clusters and etchants are crossed systematically, so this needn't be a workable etch, and one step's rate isn't a film's etch rate.", "cluster_smiles": "O[Si:1]([SiH3])([SiH3])[H:2]", "etchant_smiles": "[OH2:3].OP(O)(O)=O", "numbered_atoms": "1 is the centre, 2 leaves it, and 3 or an atom like it attacks. Protons on N, O, S and halogens are free to move, so the names are of the starting forms.", "total_charge": 0, "method": {"search": "A learned potential (OrbMol-v2), with a correction for the solvent that we fitted to DFT, searched at random for the complexes, intermediates and saddles, with protons passing directly or by way of the other molecules. It kept only paths on which the named etchant breaks the named bond, though a water may bind the centre too, and which leave the cluster's other bonds whole. So an attack by another of the molecules, on another bond or on a capping group may be faster. Most of that search ran on a quicker network that we taught to copy the potential, which then refined the lowest. All structures are closed shells, so no path by way of radicals, or of the solid's own electrons and holes, was searched.", "structures_and_vibrations": "B3LYP-D4 in PySCF, in a C-PCM continuum of water with SMD's radii (but at least 2 Å for metals), then converged the lowest candidates, followed each saddle downhill to both its ends by relaxations in short steps, and gave the vibrations, by differences of its forces. Its basis is def2-SVP on H to F, and def2-TZVP on heavier atoms without the main groups' f functions, with diffuse functions on N, chalcogens and halogens. Every structure, vibration and energy here is from DFT or beyond. ", "energies": "Final energies are single points by PySCF, in the def2-TZVPD basis with density fitting, in SMD's continuum of water at 25 °C, with SMD18's radii for Br and I and at least 2 Å for each metal. Elements past Kr have def2's scalar-relativistic core potentials, and there is no other relativity, no spin–orbit coupling and no counterpoise correction. The second continuum is C-PCM, with 1.2 times the van der Waals radii (1.32 Å for H, and at least 2.4 Å for metals) and no surface tensions. The values in a vacuum are on the same structures. There most ions with two or more negative charges don't bind their last electrons, which only the basis holds in. CCSD(T) is a composite estimate of its basis limit in a vacuum, with ωB97M-V's solvation energy added: Hartree–Fock in quadruple zeta, MP2's correlation extrapolated from triple and quadruple zeta (both by PySCF), and Psi4's DLPNO-CCSD(T) less its local MP2 in triple zeta, with its normal cut-offs, but for a tight one on pairs and looser ones on triples. The bases are jun-cc-pV(n+d)Z for H, B to F and Al to Cl, cc-pwCVnZ for the d block, and aug-cc-pwCVnZ less its highest diffuse shell for the heavier p block, with core potentials from Cu on. The d block's outer cores and the heavier p block's d shells are correlated, and other cores are frozen. On 14 small reactions of ours, the local approximation was 0.014 eV (0.6% of their mean size) from canonical CCSD(T) on average, and at most 0.04 eV (3%), and bound every complex a little too weakly.", "charges_and_bond_orders": "Charges, Wiberg's bond orders (both in intrinsic atomic orbitals) and frontier levels are ωB97M-V's in SMD. Atoms are numbered by their lines in that point's own structure, and angles are in degrees.", "free_energies": "A free energy adds to each method's energy the zero-point and thermal terms of a rigid rotor and harmonic oscillator, with Grimme's free-rotor entropy for soft modes, at 1 mol/L. Each state is the lowest arrangement that was found for it, with no symmetry number or entropy of conformers, so values are for one bond. Changes of conformer and of hydrogen bonds, the moves of protons away from an intermediate's centre or within the reactants' and products' complexes, and a metal's uptake of water are all taken to be fast.", "barriers_and_rates": "The barrier is the largest rise in free energy along the path, from the separate reactants, their complex, or any intermediate that is reached before that rise's top. B3LYP-D4, with estimated thermal terms, judges which minima off the path are so reached. But where such a minimum seemed deep enough to raise the barrier, and its way in lay within about 30 kJ/mol of that top, ωB97M-V at 25 °C settles it for all methods. Every method's barrier is along the path that is lowest by ωB97M-V, which needn't be its own lowest. Rates are Eyring's, with no tunnelling or recrossing. The continuum is that of pure water at 25 °C at every temperature, which is a rough stand-in for a hot or concentrated bath, and its own entropy is counted in the energy. Bringing molecules together costs a gas's entropy here, so a barrier from the separate reactants probably grows too fast with temperature, by roughly 15 kJ/mol in 100 K, and these rates give no reliable activation energy."}, "known_errors": "These calculations missed their check against measurements, in every method. On 31 measured rates of molecules in water, ωB97M-V's barriers are 13 kJ/mol (17%) off on average, which is over a hundredfold in rate. It orders 49 of 53 clearly different pairs of molecules' rates rightly, but its differences are about as far off as the measured ones are large. Against 19 etch rates of Si, Ge and their compounds, each taken as one site's barrier, it's 27 kJ/mol (30%) off, and orders only 16 of 21 clear pairs rightly, so it doesn't predict selectivities. Its 22 activation energies are 30 kJ/mol (51%) too low on average. No molecule tested an oxidation, fluoride's attack on Si, or any bond of Si or Ge but Si–O, and nothing tested HfO₂, ZrO₂, a low-k film or any III–V compound but AlN. For Si–Si and Si–H bonds, ωB97M-V's barriers are 4 kJ/mol (5%) off on average against five etch rates of silicon, in baths with no oxidant. Water's own path also runs in such a bath, so a barrier above water's doesn't mean that this etchant slows the step. In our own tests, three new searches in place of the one, with an earlier and less thorough way of following them up, moved 102 barriers by 4 kJ/mol (6%) on average, 13 of them by over 10, and by at most 26. Converging and vibrating the structures again in a triple-zeta basis on every atom moved 21 smaller cases' barriers by 1.2 kJ/mol (1.4%) on average, and by at most 4. The forces leave out the grid's response. Adding it, on a finer grid, moved 34 structures' free energies by 0.3 kJ/mol on average (0.4% of a typical barrier), and by at most 3.", "separate_reactants": {"about": "The zero of every level is the cluster alone at 1 mol/L, and the etchant together with its waters at 1 mol/L, each in the continuum.", "cluster": {"centre": "Si2", "centre's_charge": 0.7, "centre's_neighbours": [{"atoms": "Si2–H6", "group": "H, which leaves", "length_ang": 1.486, "bond_order": 0.93, "charge": -0.14}, {"atoms": "Si2–O1", "group": "OH", "length_ang": 1.676, "bond_order": 0.74, "charge": -0.91, "hydrogen_bonds_accepted": 0, "angle_from_the_leaving_atom": 104}, {"atoms": "Si2–Si3", "group": "SiH₃", "length_ang": 2.355, "bond_order": 0.96, "charge": 0.35, "angle_from_the_leaving_atom": 110}, {"atoms": "Si2–Si4", "group": "SiH₃", "length_ang": 2.355, "bond_order": 0.96, "charge": 0.35, "angle_from_the_leaving_atom": 109}], "highest_filled_eV": -9.28, "lowest_empty_eV": 0.769}, "etchant_with_its_waters": {"molecules": "H₃PO₄ + 4 H₂O", "highest_filled_eV": -11.133}}, "mechanism": "associative: the centre takes a new group, and the bond breaks afterwards", "lowest_path_found": [{"point": "the reactants' complex", "molecules": "H₃PO₄ + Si₃H₈O + 4 H₂O", "free_energy_at_25_C_kJ_per_mol": {"ωB97M-V": 17.0, "PBE0-D3(BJ)": 10.6, "r²SCAN-D4": 12.2, "LC-ωPBE-D3(BJ)": 12.9, "ωB97M-V in C-PCM": 16.6}, "energy_without_thermal_terms_by_ωB97M-V_kJ_per_mol": -37.9, "centre": "Si2", "centre's_charge": 0.67, "centre's_neighbours": [{"atoms": "Si2–H5", "group": "H, which leaves", "length_ang": 1.491, "bond_order": 0.91, "charge": -0.15}, {"atoms": "Si2–O1", "group": "OH", "length_ang": 1.675, "bond_order": 0.73, "charge": -0.87, "hydrogen_bonds_accepted": 1, "angle_from_the_leaving_atom": 109}, {"atoms": "Si2–Si3", "group": "SiH₃", "length_ang": 2.35, "bond_order": 0.98, "charge": 0.37, "angle_from_the_leaving_atom": 109}, {"atoms": "Si2–Si4", "group": "SiH₃", "length_ang": 2.354, "bond_order": 0.97, "charge": 0.35, "angle_from_the_leaving_atom": 108}]}, {"point": "saddle 1", "what": "Between the two ends of its descents, Si2–O14 forms, H24 moves from O7 to O1 and H28 moves from O14 to O12.", "unstable_mode_per_cm": "521i", "that_mode_mostly_changes": ["O14–H28", "O12–H28"], "free_energy_at_25_C_kJ_per_mol": {"ωB97M-V": 99.9, "PBE0-D3(BJ)": 92.8, "r²SCAN-D4": 88.0, "LC-ωPBE-D3(BJ)": 97.1, "ωB97M-V in C-PCM": 105.2}, "energy_without_thermal_terms_by_ωB97M-V_kJ_per_mol": 39.4, "centre": "Si2", "centre's_charge": 0.73, "centre's_neighbours": [{"atoms": "Si2–H5", "group": "H, which leaves", "length_ang": 1.545, "bond_order": 0.77, "charge": -0.26}, {"atoms": "Si2–O1", "group": "OH₂", "length_ang": 1.84, "bond_order": 0.48, "charge": -0.69, "hydrogen_bonds_accepted": 0, "angle_from_the_leaving_atom": 83}, {"atoms": "Si2–Si3", "group": "SiH₃", "length_ang": 2.353, "bond_order": 0.95, "charge": 0.34, "angle_from_the_leaving_atom": 92}, {"atoms": "Si2–Si4", "group": "SiH₃", "length_ang": 2.349, "bond_order": 0.95, "charge": 0.34, "angle_from_the_leaving_atom": 92}, {"atoms": "Si2–O14", "group": "OH", "length_ang": 1.822, "bond_order": 0.47, "charge": -0.82, "hydrogen_bonds_accepted": 1, "angle_from_the_leaving_atom": 167}], "other_changing_bonds": [{"atoms": "O1–H24", "length_ang": 1.056, "bond_order": 0.59}, {"atoms": "O7–H24", "length_ang": 1.433, "bond_order": 0.23}, {"atoms": "O12–H28", "length_ang": 1.168, "bond_order": 0.46}, {"atoms": "O14–H28", "length_ang": 1.254, "bond_order": 0.38}]}, {"point": "intermediate 1", "what": "an adduct", "molecules": "Si₃H₁₀O₂ + H₃PO₄ + 3 H₂O", "free_energy_at_25_C_kJ_per_mol": {"ωB97M-V": 90.8, "PBE0-D3(BJ)": 84.0, "r²SCAN-D4": 80.8, "LC-ωPBE-D3(BJ)": 89.4, "ωB97M-V in C-PCM": 93.8}, "energy_without_thermal_terms_by_ωB97M-V_kJ_per_mol": 26.9, "centre": "Si2", "centre's_charge": 0.74, "centre's_neighbours": [{"atoms": "Si2–H5", "group": "H, which leaves", "length_ang": 1.539, "bond_order": 0.8, "charge": -0.24}, {"atoms": "Si2–O1", "group": "OH", "length_ang": 1.824, "bond_order": 0.46, "charge": -0.84, "hydrogen_bonds_accepted": 2, "angle_from_the_leaving_atom": 164}, {"atoms": "Si2–Si3", "group": "SiH₃", "length_ang": 2.351, "bond_order": 0.95, "charge": 0.33, "angle_from_the_leaving_atom": 94}, {"atoms": "Si2–Si4", "group": "SiH₃", "length_ang": 2.358, "bond_order": 0.94, "charge": 0.33, "angle_from_the_leaving_atom": 91}, {"atoms": "Si2–O14", "group": "OH₂", "length_ang": 1.844, "bond_order": 0.47, "charge": -0.69, "hydrogen_bonds_accepted": 0, "angle_from_the_leaving_atom": 83}]}, {"point": "saddle 2", "what": "Between the two ends of its descents, H23 moves from O1 to O6.", "unstable_mode_per_cm": "532i", "that_mode_mostly_changes": ["O1–H23", "O6–H23"], "free_energy_at_25_C_kJ_per_mol": {"ωB97M-V": 103.9, "PBE0-D3(BJ)": 97.9, "r²SCAN-D4": 92.5, "LC-ωPBE-D3(BJ)": 104.9, "ωB97M-V in C-PCM": 109.4}, "energy_without_thermal_terms_by_ωB97M-V_kJ_per_mol": 48.2, "note": "By ωB97M-V, with the thermal terms, it lies under a neighbouring minimum, and so is no barrier from that side.", "centre": "Si2", "centre's_charge": 0.8, "centre's_neighbours": [{"atoms": "Si2–H5", "group": "H, which leaves", "length_ang": 1.566, "bond_order": 0.74, "charge": -0.29}, {"atoms": "Si2–O1", "group": "OH", "length_ang": 1.796, "bond_order": 0.54, "charge": -0.76, "hydrogen_bonds_accepted": 1, "angle_from_the_leaving_atom": 85}, {"atoms": "Si2–Si3", "group": "SiH₃", "length_ang": 2.36, "bond_order": 0.93, "charge": 0.31, "angle_from_the_leaving_atom": 89}, {"atoms": "Si2–Si4", "group": "SiH₃", "length_ang": 2.354, "bond_order": 0.93, "charge": 0.32, "angle_from_the_leaving_atom": 89}, {"atoms": "Si2–O12", "group": "OH", "length_ang": 1.782, "bond_order": 0.5, "charge": -0.9, "hydrogen_bonds_accepted": 1, "angle_from_the_leaving_atom": 172}], "other_changing_bonds": [{"atoms": "O1–H23", "length_ang": 1.22, "bond_order": 0.41}, {"atoms": "O6–H23", "length_ang": 1.195, "bond_order": 0.43}]}, {"point": "intermediate 2", "what": "an adduct", "molecules": "Si₃H₉O₂⁻ + H₃PO₄ + H₃O⁺ + 2 H₂O", "free_energy_at_25_C_kJ_per_mol": {"PBE0-D3(BJ)": 96.3, "r²SCAN-D4": 92.5, "LC-ωPBE-D3(BJ)": 104.0, "ωB97M-V in C-PCM": 110.1}, "energy_without_thermal_terms_by_ωB97M-V_kJ_per_mol": 41.0, "centre": "Si2", "centre's_charge": 0.8, "centre's_neighbours": [{"atoms": "Si2–H5", "group": "H, which leaves", "length_ang": 1.578, "bond_order": 0.72, "charge": -0.3}, {"atoms": "Si2–O1", "group": "OH", "length_ang": 1.784, "bond_order": 0.5, "charge": -0.9, "hydrogen_bonds_accepted": 1, "angle_from_the_leaving_atom": 173}, {"atoms": "Si2–Si3", "group": "SiH₃", "length_ang": 2.357, "bond_order": 0.93, "charge": 0.3, "angle_from_the_leaving_atom": 88}, {"atoms": "Si2–Si4", "group": "SiH₃", "length_ang": 2.352, "bond_order": 0.94, "charge": 0.32, "angle_from_the_leaving_atom": 87}, {"atoms": "Si2–O14", "group": "OH", "length_ang": 1.787, "bond_order": 0.55, "charge": -0.79, "hydrogen_bonds_accepted": 2, "angle_from_the_leaving_atom": 86}]}, {"point": "saddle 3", "what": "Between the two ends of its descents, Si2–H5 breaks and H22 moves from O14 to H5.", "unstable_mode_per_cm": "665i", "that_mode_mostly_changes": ["H5–H22", "O14–H22", "Si2–H5"], "free_energy_at_25_C_kJ_per_mol": {"ωB97M-V": 107.5, "PBE0-D3(BJ)": 93.0, "r²SCAN-D4": 85.8, "LC-ωPBE-D3(BJ)": 106.1, "ωB97M-V in C-PCM": 113.4}, "energy_without_thermal_terms_by_ωB97M-V_kJ_per_mol": 54.9, "centre": "Si2", "centre's_charge": 0.94, "centre's_neighbours": [{"atoms": "Si2–H5", "group": "H, which leaves", "length_ang": 1.802, "bond_order": 0.39, "charge": -0.31}, {"atoms": "Si2–O1", "group": "OH", "length_ang": 1.733, "bond_order": 0.58, "charge": -0.95, "hydrogen_bonds_accepted": 0, "angle_from_the_leaving_atom": 174}, {"atoms": "Si2–Si3", "group": "SiH₃", "length_ang": 2.344, "bond_order": 0.93, "charge": 0.32, "angle_from_the_leaving_atom": 80}, {"atoms": "Si2–Si4", "group": "SiH₃", "length_ang": 2.343, "bond_order": 0.92, "charge": 0.32, "angle_from_the_leaving_atom": 78}, {"atoms": "Si2–O12", "group": "OH", "length_ang": 1.724, "bond_order": 0.63, "charge": -0.82, "hydrogen_bonds_accepted": 2, "angle_from_the_leaving_atom": 83}], "other_changing_bonds": [{"atoms": "H5–H22", "length_ang": 1.115, "bond_order": 0.29}, {"atoms": "O14–H22", "length_ang": 1.124, "bond_order": 0.52}]}, {"point": "the products' complex", "molecules": "Si₃H₈O₂ + H₃PO₄ + H₂ + 3 H₂O", "free_energy_at_25_C_kJ_per_mol": {"ωB97M-V": -51.8, "PBE0-D3(BJ)": -47.7, "r²SCAN-D4": -58.5, "LC-ωPBE-D3(BJ)": -50.8, "ωB97M-V in C-PCM": -57.8}, "energy_without_thermal_terms_by_ωB97M-V_kJ_per_mol": -86.9, "centre": "Si2", "centre's_charge": 1.04, "centre's_neighbours": [{"atoms": "Si2–H5", "group": "H₂, which leaves", "length_ang": 5.353, "bond_order": 0, "charge": -0.01}, {"atoms": "Si2–O1", "group": "OH", "length_ang": 1.664, "bond_order": 0.75, "charge": -0.89, "hydrogen_bonds_accepted": 1}, {"atoms": "Si2–Si3", "group": "SiH₃", "length_ang": 2.353, "bond_order": 0.94, "charge": 0.34}, {"atoms": "Si2–Si4", "group": "SiH₃", "length_ang": 2.355, "bond_order": 0.94, "charge": 0.34}, {"atoms": "Si2–O14", "group": "OH", "length_ang": 1.664, "bond_order": 0.75, "charge": -0.9, "hydrogen_bonds_accepted": 1}]}], "barrier": {"at_25_C_kJ_per_mol": {"ωB97M-V": 107.5, "PBE0-D3(BJ)": 97.9, "r²SCAN-D4": 92.5, "LC-ωPBE-D3(BJ)": 106.1, "ωB97M-V in C-PCM": 113.4}, "range_over_the_methods_kJ_per_mol": 20.9, "that_range_as_percent_of_ωB97M-V's_barrier": 19, "by_ωB97M-V_it_runs": "from the separate reactants to saddle 3", "its_parts_by_ωB97M-V_kJ_per_mol": {"energy_in_a_vacuum": 32.2, "the_continuum": 22.6, "zero_point_energy": -5.6, "thermal_enthalpy": -3.4, "minus_T_times_entropy": 61.7}, "the_same_rise_by_the_structures'_B3LYP-D4_kJ_per_mol": 112.7}, "rates": [{"celsius": 25, "barrier_by_ωB97M-V_kJ_per_mol": 107.5, "log10_of_the_rate_per_second_with_1_mol_per_L_of_etchant": {"ωB97M-V": -6.0, "PBE0-D3(BJ)": -4.4, "r²SCAN-D4": -3.4, "LC-ωPBE-D3(BJ)": -5.8, "ωB97M-V in C-PCM": -7.1}, "log10_of_the_dilute_rate_constant_from_the_separate_reactants_by_ωB97M-V_L_per_mol_s": -6.0}, {"celsius": 80, "barrier_by_ωB97M-V_kJ_per_mol": 119.2, "log10_of_the_rate_per_second_with_1_mol_per_L_of_etchant": {"ωB97M-V": -4.8, "PBE0-D3(BJ)": -3.3, "r²SCAN-D4": -2.5, "LC-ωPBE-D3(BJ)": -4.6, "ωB97M-V in C-PCM": -5.6}}, {"celsius": 160, "barrier_by_ωB97M-V_kJ_per_mol": 136.1, "log10_of_the_rate_per_second_with_1_mol_per_L_of_etchant": {"ωB97M-V": -3.5, "PBE0-D3(BJ)": -2.3, "r²SCAN-D4": -1.6, "LC-ωPBE-D3(BJ)": -3.3, "ωB97M-V in C-PCM": -4.2}}], "another_path": {"mechanism": "direct: no adduct of the new group was found to lie on the path", "points": ["the reactants' complex", {"point": "saddle 4", "what": "Between the two ends of its descents, Si2–O12 forms, Si2–H5 breaks, H22 moves from O6 to H5, H24 moves from O7 to O6 and H28 moves from O12 to O14.", "unstable_mode_per_cm": "993i", "that_mode_mostly_changes": ["H5–H22", "O6–H22"], "free_energy_at_25_C_kJ_per_mol": {"ωB97M-V": 110.6, "PBE0-D3(BJ)": 101.7, "r²SCAN-D4": 93.5, "LC-ωPBE-D3(BJ)": 106.5, "ωB97M-V in C-PCM": 117.8}, "energy_without_thermal_terms_by_ωB97M-V_kJ_per_mol": 66.4, "centre": "Si2", "centre's_charge": 0.85, "centre's_neighbours": [{"atoms": "Si2–H5", "group": "H, which leaves", "length_ang": 1.783, "bond_order": 0.38, "charge": -0.28}, {"atoms": "Si2–O1", "group": "OH", "length_ang": 1.66, "bond_order": 0.76, "charge": -0.93, "hydrogen_bonds_accepted": 0, "angle_from_the_leaving_atom": 91}, {"atoms": "Si2–Si3", "group": "SiH₃", "length_ang": 2.344, "bond_order": 0.94, "charge": 0.35, "angle_from_the_leaving_atom": 83}, {"atoms": "Si2–Si4", "group": "SiH₃", "length_ang": 2.338, "bond_order": 0.96, "charge": 0.38, "angle_from_the_leaving_atom": 82}, {"atoms": "Si2–O12", "group": "OH₂", "length_ang": 1.933, "bond_order": 0.39, "charge": -0.72, "hydrogen_bonds_accepted": 0, "angle_from_the_leaving_atom": 174}], "other_changing_bonds": [{"atoms": "H5–H22", "length_ang": 1.055, "bond_order": 0.34}, {"atoms": "O6–H22", "length_ang": 1.18, "bond_order": 0.47}, {"atoms": "O6–H24", "length_ang": 1.033, "bond_order": 0.64}, {"atoms": "O7–H24", "length_ang": 1.508, "bond_order": 0.19}]}, "the products' complex"], "barrier_at_25_C_kJ_per_mol": {"ωB97M-V": 110.6, "PBE0-D3(BJ)": 101.7, "r²SCAN-D4": 93.5, "LC-ωPBE-D3(BJ)": 106.5, "ωB97M-V in C-PCM": 117.8}}, "net_reaction": {"about": "That bond's reaction with the neutral reagent, between separate molecules in the continuum with no explicit water, each at 1 mol/L but for water, which is pure. Against eight measured equilibria, ωB97M-V's net reactions are 28 kJ/mol (109%) too favourable for the four in which HF replaces a borate's OH, and 6 (47%) off on average for the rest.", "smiles": "O + O[SiH]([SiH3])[SiH3] >> O[Si](O)([SiH3])[SiH3] + [H][H]", "free_energy_at_25_C_kJ_per_mol": {"ωB97M-V": -73.5, "PBE0-D3(BJ)": -64.8, "r²SCAN-D4": -76.7, "LC-ωPBE-D3(BJ)": -69.2, "CCSD(T)": -71.4, "ωB97M-V in C-PCM": -81.1}, "energy_without_thermal_terms_by_ωB97M-V_kJ_per_mol": -62.2}, "other_saddles_or_held_points": {"about": "These are the structures' own B3LYP-D4 energies, with no thermal terms, above the reactants' complex. None is on the paths above.", "list": [{"between": ["the reactants' complex", "an adduct"], "is_a_saddle": true, "energy_kJ_per_mol": 57.0, "changing_bonds_ang": ["O–H 1.19", "Si–O 2.78", "O–H 1.22"]}, {"between": ["an adduct", "a side reaction's product"], "is_a_saddle": true, "energy_kJ_per_mol": 71.0, "changing_bonds_ang": ["O–Si 2.20", "O–H 1.52", "O–H 1.27", "O–H 1.03", "O–H 1.16"]}, {"between": ["the products' complex", "a side reaction's product"], "is_a_saddle": true, "energy_kJ_per_mol": 106.0, "changing_bonds_ang": ["O–Si 1.86", "Si–H 1.83", "H–H 1.02", "O–H 1.22"]}, {"between": ["the reactants' complex", "intermediate 2"], "is_a_saddle": true, "energy_kJ_per_mol": 107.4, "changing_bonds_ang": ["Si–O 1.84", "O–H 1.20", "O–H 1.21"]}]}, "starts_in_the_search": 9236, "series": ["Si–H, with OH or SiH₃ on the centre, in which what changes is the number of SiH₃ groups on the centre", "M(OH)–H with two M′H₃ groups, in which what changes is the elements M and M′", "Si(SiH₃)(OH)R–H, in which what changes is the group R on the centre", "Si(SiH₃)₂(OH)–H with each etchant"], "structures_ang": {"the separate cluster": ["O -0.884 -1.201 -1.616", "Si -0.354 0.138 -0.758", "Si -1.498 0.364 1.288", "Si 1.972 0.069 -0.392", "H -0.777 -2.074 -1.207", "H -0.682 1.289 -1.640", "H -1.045 1.600 1.982", "H -2.969 0.446 1.080", "H -1.213 -0.800 2.169", "H 2.719 -0.046 -1.674", "H 2.406 1.311 0.303", "H 2.326 -1.096 0.463"], "the reactants' complex": ["O -1.088 0.067 1.257", "Si -0.788 1.669 1.640", "Si -1.363 2.960 -0.238", "Si 1.459 2.035 2.237", "H -1.651 2.067 2.789", "O 0.330 -1.919 2.242", "O -0.154 -0.889 -3.385", "P -0.002 -1.206 -1.861", "O 1.170 -0.306 -1.330", "O -1.331 -0.662 -1.211", "O 0.225 -2.662 -1.648", "O -0.460 -3.919 0.657", "O -0.835 1.512 -4.099", "O 2.456 -1.184 0.710", "H -0.577 -0.658 1.724", "H -2.709 2.597 -0.756", "H -0.369 2.770 -1.326", "H -1.370 4.396 0.149", "H 1.918 1.053 3.255", "H 1.572 3.402 2.813", "H 2.349 1.950 1.052", "H 1.765 -1.483 1.353", "H -0.007 -2.724 1.755", "H -0.423 0.058 -3.636", "H 1.686 -0.670 -0.521", "H -1.258 -0.405 -0.233", "H -1.417 -4.070 0.645", "H -0.254 -3.484 -0.210", "H -1.783 1.660 -3.950", "H -0.394 2.172 -3.539", "H 2.955 -1.983 0.481", "H 0.347 -2.143 3.185"], "saddle 1": ["O 0.243 0.202 1.573", "Si 0.247 1.807 0.673", "Si -1.608 3.252 0.759", "Si 2.108 2.639 -0.496", "H 0.793 2.344 2.015", "O 2.847 -1.289 -0.442", "O 0.527 -2.132 0.769", "P -0.445 -2.979 -0.035", "O -0.196 -4.522 0.298", "O -1.922 -2.751 0.503", "O -0.368 -2.837 -1.526", "O 0.909 -0.655 -2.145", "O -2.837 -0.333 -0.123", "O -0.382 0.817 -0.721", "H 0.613 0.222 2.471", "H -2.587 2.790 1.787", "H -1.142 4.602 1.191", "H -2.371 3.419 -0.511", "H 2.236 4.085 -0.157", "H 2.070 2.521 -1.982", "H 3.364 1.980 -0.036", "H 3.430 -2.014 -0.711", "H 0.406 -1.525 -2.027", "H 0.312 -0.776 1.181", "H -0.114 -4.726 1.245", "H -2.299 -1.848 0.287", "H 1.761 -0.824 -1.645", "H 0.304 0.078 -1.465", "H -3.481 -0.334 -0.849", "H -3.282 0.116 0.614", "H -1.255 0.382 -0.570", "H 2.122 -1.713 0.078"], "intermediate 1": ["O -0.602 1.202 -0.303", "Si 1.026 1.876 0.169", "Si 0.753 1.676 2.495", "Si 0.627 4.019 -0.732", "H 2.536 2.156 0.268", "O -0.513 -2.233 2.589", "O -1.789 -1.725 -2.397", "P -0.908 -2.060 -1.144", "O 0.551 -1.793 -1.373", "O -1.427 -1.199 0.076", "O -1.276 -3.533 -0.844", "O -0.214 -4.545 1.217", "O -1.366 0.785 -2.933", "O 1.604 0.414 -0.794", "H -1.315 1.778 0.017", "H -0.656 1.772 2.971", "H 1.544 2.725 3.199", "H 1.271 0.355 2.962", "H -0.795 4.469 -0.735", "H 1.093 4.073 -2.149", "H 1.423 5.030 0.022", "H -0.831 -1.756 1.795", "H -0.215 -3.757 1.823", "H -1.654 -0.762 -2.709", "H 1.124 -0.483 -1.030", "H -1.113 -0.221 0.006", "H -0.811 -3.972 -0.022", "H 0.720 -4.771 1.080", "H -1.033 1.050 -2.040", "H -0.619 0.918 -3.536", "H 2.566 0.278 -0.796", "H 0.298 -1.768 2.849"], "saddle 2": ["O 0.033 1.479 1.776", "Si 1.291 0.199 1.724", "Si 0.836 -1.958 2.568", "Si 3.520 0.610 1.084", "H 1.643 0.676 3.173", "O -0.891 2.738 -0.067", "O -3.798 -0.685 -2.290", "P -2.597 0.089 -1.610", "O -1.547 0.241 -2.766", "O -2.980 1.370 -0.959", "O -2.057 -0.922 -0.550", "O 0.760 -0.125 0.054", "O 0.580 1.506 -1.964", "O -1.090 -3.208 -1.178", "H 0.023 1.996 2.596", "H -0.388 -1.955 3.428", "H 0.623 -3.046 1.562", "H 1.952 -2.403 3.455", "H 3.802 2.079 1.095", "H 3.968 0.115 -0.252", "H 4.439 0.014 2.100", "H -0.277 2.562 -0.824", "H -0.442 2.108 0.845", "H -4.269 -0.200 -2.991", "H -0.703 0.760 -2.531", "H -1.742 2.287 -0.346", "H -1.692 -1.828 -0.863", "H -0.169 -0.402 -0.028", "H 0.833 0.877 -1.215", "H 1.360 1.635 -2.524", "H -0.433 -3.418 -0.493", "H -0.587 -3.189 -2.009"], "intermediate 2": ["O -0.444 0.801 0.649", "Si 1.287 1.182 0.447", "Si 1.767 1.628 2.711", "Si 0.900 3.031 -0.953", "H 2.825 1.378 0.149", "O 0.403 -2.494 0.919", "O -1.157 -2.872 -3.549", "P -1.152 -2.008 -2.224", "O 0.098 -1.068 -2.322", "O -2.427 -1.126 -2.322", "O -1.112 -2.945 -1.063", "O -1.010 -1.221 2.691", "O -2.486 0.966 -0.956", "O 1.501 -0.468 -0.205", "H -0.668 0.134 1.325", "H 0.619 1.815 3.650", "H 2.605 2.862 2.803", "H 2.598 0.531 3.297", "H -0.480 3.599 -1.035", "H 1.292 2.702 -2.358", "H 1.802 4.144 -0.531", "H -0.241 -2.741 0.153", "H -1.915 -1.534 2.855", "H -1.303 -2.376 -4.374", "H 0.620 -0.850 -1.479", "H -2.447 -0.233 -1.758", "H -0.612 -1.099 3.568", "H -0.159 -2.099 1.664", "H -2.384 1.759 -1.506", "H -1.676 0.939 -0.350", "H 2.430 -0.637 -0.430", "H 0.926 -1.702 0.532"], "saddle 3": ["O -3.422 -0.879 0.444", "Si -1.724 -1.160 0.250", "Si -1.001 -1.753 2.400", "Si -1.600 -2.811 -1.407", "H 0.053 -1.282 -0.031", "O 0.151 2.312 1.061", "O 2.389 1.026 -1.882", "P 1.224 1.901 -2.198", "O 1.484 2.579 -3.600", "O 1.004 3.073 -1.193", "O -0.127 1.124 -2.367", "O -1.474 0.471 -0.249", "O 2.199 0.895 2.311", "O 2.181 -0.603 0.118", "H -3.929 -1.650 0.738", "H -0.126 -2.956 2.303", "H -0.178 -0.659 2.991", "H -2.075 -2.063 3.391", "H -2.885 -3.477 -1.780", "H -1.042 -2.229 -2.662", "H -0.662 -3.880 -0.962", "H 1.112 -0.945 0.051", "H -0.447 1.597 0.745", "H 2.302 0.038 -0.662", "H 0.783 3.174 -3.920", "H 0.688 2.796 -0.236", "H -2.310 0.965 -0.299", "H -0.626 0.851 -1.524", "H 1.921 0.409 3.106", "H 3.029 1.338 2.550", "H 2.241 -0.055 0.957", "H 0.868 1.853 1.555"], "the products' complex": ["O -0.796 1.378 0.711", "Si 0.866 1.349 0.775", "Si 1.603 1.812 2.961", "Si 1.564 2.877 -0.876", "H 1.413 -3.727 -0.836", "O -2.015 -0.340 2.356", "O -0.595 -2.691 -3.222", "P -0.616 -1.444 -2.242", "O 0.791 -1.063 -1.954", "O -1.478 -0.384 -2.994", "O -1.451 -1.823 -0.971", "O -0.229 -2.176 1.287", "O -2.194 1.622 -1.596", "O 1.446 -0.176 0.447", "H -1.295 0.791 1.349", "H 1.119 3.147 3.400", "H 3.088 1.804 3.032", "H 1.080 0.787 3.906", "H 1.044 4.239 -0.578", "H 1.066 2.464 -2.215", "H 3.049 2.940 -0.920", "H -1.443 -1.116 2.167", "H 0.536 -1.566 1.157", "H -1.466 -3.024 -3.499", "H 1.278 -0.514 -0.478", "H -1.758 0.445 -2.441", "H -0.946 -2.043 -0.118", "H 0.138 -3.044 1.516", "H -1.924 2.463 -1.996", "H -1.698 1.566 -0.738", "H 1.693 -4.418 -0.685", "H -1.870 -0.137 3.293"], "saddle 4": ["O -1.177 0.602 0.362", "Si -0.169 -0.398 1.223", "Si 1.400 -1.810 0.203", "Si -0.759 -0.752 3.457", "H -1.261 -1.786 0.972", "O -2.376 -1.962 -0.956", "O -1.224 -0.877 -2.941", "P -0.302 0.290 -3.124", "O 1.202 -0.199 -3.401", "O -0.778 0.985 -4.490", "O -0.185 1.305 -2.023", "O 1.130 0.987 1.582", "O 0.147 3.010 2.967", "O 2.064 1.920 -0.667", "H -0.844 0.918 -0.517", "H 2.741 -1.207 -0.028", "H 1.568 -2.980 1.110", "H 0.885 -2.316 -1.094", "H -0.482 -2.178 3.779", "H -2.219 -0.516 3.622", "H -0.037 0.101 4.440", "H -1.775 -1.850 0.053", "H -2.399 -2.914 -1.157", "H -1.872 -1.502 -1.732", "H 1.279 -0.905 -4.064", "H -0.287 1.793 -4.720", "H 0.773 1.768 2.106", "H 1.556 1.371 0.743", "H -0.747 3.230 2.659", "H 0.032 2.768 3.901", "H 1.304 1.705 -1.268", "H 2.810 1.397 -0.998"]}, "run_times": ["search by a learned potential (OrbMol-v2) plus a model of solvation (32 atoms): 1,093 s on 32 vCPUs (AMD EPYC).", "convergence of saddles, with the descents to their ends, by B3LYP-D4 in C-PCM water, in PySCF, 11 runs (32 atoms): 127 to 2,534 s each on 16 vCPUs (AMD EPYC, Intel Xeon).", "relaxation of the lowest candidates by B3LYP-D4 in C-PCM water, in PySCF, 4 runs (32 atoms): 456 to 1,205 s each on 16 vCPUs (AMD EPYC).", "vibrations by B3LYP-D4 in C-PCM water, in PySCF, 8 runs (32 atoms): 755 to 1,570 s each on 32 vCPUs (AMD EPYC, Intel Xeon).", "search by a learned potential (OrbMol-v2) plus a model of solvation, 3 runs (12 to 20 atoms): 17 to 636 s each on 16 vCPUs (AMD EPYC, Intel Xeon).", "relaxation of the lowest candidates by B3LYP-D4 in C-PCM water, in PySCF, 4 runs (2 to 13 atoms): 12 to 125 s each on 4 vCPUs (AMD EPYC).", "vibrations by B3LYP-D4 in C-PCM water, in PySCF, 4 runs (2 to 13 atoms): 4 to 368 s each on 4 vCPUs (AMD EPYC).", "relaxation of the lowest candidates by B3LYP-D4 in C-PCM water, in PySCF (20 atoms): 182 s on 8 vCPUs (AMD EPYC).", "vibrations by B3LYP-D4 in C-PCM water, in PySCF (20 atoms): 343 s on 16 vCPUs (AMD EPYC).", "search by a learned potential (OrbMol-v2) plus a model of solvation, 2 runs (2 to 3 atoms): 10 to 13 s each on 4 vCPUs (AMD EPYC).", "def2-TZVPD single points in PySCF, in four functionals in SMD water, and in ωB97M-V also in C-PCM and a vacuum, 8 runs (32 atoms): 800 to 1,261 s each on 8 vCPUs (AMD EPYC).", "def2-TZVPD single points in PySCF, in four functionals in SMD water, and in ωB97M-V also in C-PCM and a vacuum, 5 runs (2 to 20 atoms): 5 to 464 s each on 4 vCPUs (AMD EPYC, Intel Xeon)."]}